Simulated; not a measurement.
{"formula": "UH12C8O6", "space_group": "P-1", "property": "Seebeck coefficient against doping and temperature", "of": {"carriers": "electrons"}, "method": {"name": "Boltzmann equation at a constant relaxation time, on HSE06's bands with spin–orbit coupling, as our own script fitted them to its levels and r²SCAN's", "program": "The DFT code and BoltzTraP2 26.3.1", "known_error": "In our only tests with gaps over 1 eV in r²SCAN, on three oxides and TiCoSb, whose gaps reach 2.2 eV, it fell short of all 14 measured coefficients, typically by a third. Our checks add no k-points between the lines that a note describes, so a value can occasionally be off by several times what they show, above all where many bands cross near an edge, as in a supercell."}, "notes": ["Each mass is that of one parabolic band with as many electrons and the same conductivity or Seebeck coefficient.", "While one sign of carrier conducts, the coefficient depends on how the relaxation time changes with energy, and not on its length. The second set of values has scattering in proportion to the density of states, which in doped crystals missed measurements by more, nearly always falling short, and sometimes had the wrong sign.", "Doping only moves the Fermi level in the static crystal's bands, which is crude at 10²¹ per cm³. Phonon drag and polarons are left out, and whether the crystal can be so doped or so heated isn't calculated.", "The remaining notes are on the crystal's structure and ground state.", "The gap in r²SCAN+rVV10 is typically 20 to 30% too narrow, by our tests.", "With spin–orbit coupling a gap in r²SCAN+rVV10 is usually too narrow, so it needn't be nearer the real one than the gap without."], "caution": "Some of these results are doubtful; see the notes after them.", "structure": {"cell": {"a": 4.365, "b": 5.372, "c": 10.487, "alpha": 80.05, "beta": 80.95, "gamma": 85.37}, "sites": [["U", "1a", 0, 0, 0], ["H", "2i", 0.1954, 0.7815, 0.6845], ["H", "2i", 0.2144, 0.5681, 0.3398], ["H", "2i", 0.213, 0.1805, 0.5163], ["H", "2i", 0.2975, 0.5913, 0.5626], ["H", "2i", 0.3056, -0.0017, 0.3908], ["H", "2i", 0.3145, 0.3812, 0.2198], ["C", "2i", 0.3932, 0.6966, 0.6264], ["C", "2i", 0.4092, 0.096, 0.456], ["C", "2i", 0.416, 0.4822, 0.2838], ["C", "2i", 0.4157, 0.3063, 0.8027], ["O", "2i", 0.0502, 0.738, 0.9161], ["O", "2i", 0.149, 0.2553, 0.7877], ["O", "2i", 0.4654, 0.8295, 0.1016]], "relaxed_in": "r²SCAN+rVV10", "starting_structure": "a measured one from the Crystallography Open Database"}, "values": {"net_doping_per_cm3": [1e+18, 1e+19, 1e+20, 1e+21], "seebeck_coefficient_microvolt_per_K": {"300 K": [-774, -575, -376, -169], "600 K": [-796, -598, -399, -195], "900 K": [-811, -612, -413, -211]}, "seebeck_coefficient_with_scattering_by_density_of_states_microvolt_per_K": {"300 K": [-774, -576, -377, -168], "600 K": [-793, -595, -396, -191], "900 K": [-807, -609, -410, -207]}, "seebeck_coefficient_by_axis_microvolt_per_K": {"best conducting": {"300 K": [-773, -575, -376, -168], "600 K": [-795, -597, -398, -194], "900 K": [-810, -611, -412, -210]}, "second": {"300 K": [null, null, null, null], "600 K": [null, null, null, null], "900 K": [null, null, null, null]}, "third": {"300 K": [null, null, null, null], "600 K": [null, null, null, null], "900 K": [null, null, null, null]}}, "conductivity_over_relaxation_time_1e18_per_ohm_m_s": {"300 K": [0.00021, 0.0021, 0.02, 0.18], "600 K": [0.0001, 0.001, 0.01, 0.09], "900 K": [6.5e-05, 0.00065, 0.0064, 0.059]}, "conductivity_over_relaxation_time_by_axis_1e18_per_ohm_m_s": {"best conducting": {"300 K": [0.00062, 0.0062, 0.061, 0.54], "600 K": [0.0003, 0.003, 0.03, 0.27], "900 K": [0.00019, 0.0019, 0.019, 0.17]}, "second": {"300 K": [null, null, null, null], "600 K": [null, null, null, null], "900 K": [null, null, null, null]}, "third": {"300 K": [null, null, null, null], "600 K": [null, null, null, null], "900 K": [null, null, null, null]}}, "fermi_level_above_the_conduction_band_bottom_eV": {"300 K": [-0.21, -0.15, -0.09, -0.03], "600 K": [-0.45, -0.33, -0.21, -0.09], "900 K": [-0.69, -0.52, -0.34, -0.15]}, "conductivity_mass_in_electron_masses": {"300 K": [140, 140, 140, 160], "600 K": [280, 280, 280, 310], "900 K": [440, 440, 440, 480]}, "seebeck_mass_in_electron_masses": {"300 K": [8.8, 8.7, 8.6, 7.3], "600 K": [5.2, 5.2, 5.1, 4.6], "900 K": [3.9, 3.9, 3.9, 3.5]}, "highest_power_factor_over_relaxation_time_1e10_W_per_m_K2_s": {"300 K": 0.54, "600 K": 0.34, "900 K": 0.26}, "doping_at_that_power_factor_per_cm3": {"300 K": 7e+20, "600 K": 9e+20, "900 K": 1e+21}, "seebeck_coefficient_at_that_power_factor_microvolt_per_K": {"300 K": -208, "600 K": -206, "900 K": -211}, "gap_of_these_bands_eV": 4.21}, "ground_state": {"method": "r²SCAN+rVV10", "program": "dft", "energy_above_hull_meV_per_atom": 107, "magnetic_order": "none"}, "notes_on_the_results": {"notes": ["Those differ slightly, which adds to the error of any difference between the runs, and can by itself fail a check.", "The electrons are so heavy that they may hop rather than move in bands, which the calculation assumes.", "The bands are r²SCAN's, corrected by a fit to HSE06's own levels at 63 k-points. Near the edges the fit misses a point that is left out of it by about 9 meV, on average.", "The bands have a gap of 4.21 eV, against a gap of 2.41 eV in r²SCAN with spin–orbit coupling. HSE06 places f bands only roughly, so these results would be unreliable if the narrow f bands of U lay near a band edge, which this calculation doesn't tell.", "Within 0.3 eV of their bottom, the conduction bands have minima at the zone-boundary point k = (0, 0.5, 0) (one valley) and at the zone-boundary point k = (0, 0.5, 0) (one valley, 0.12 eV higher). Here k is in the reciprocal axes of the conventional cell. Valleys with a barrier of under 15 meV between them count as one. Where two bands cross, the interpolation can make the crossing look like a valley.", "The electrons are so heavy that their band is probably the f band of U, so these values are unreliable.", "The sums count the calculated bands' states within 1.2 eV of the band edges, with BoltzTraP2's limit on the Fermi function's argument (fd._FD_XMAX) set to 60. For the second set, our script finds the mean squared velocity at each energy in bins of 0.005 meV, on up to eight randomly shifted k-meshes.", "BoltzTraP2 interpolated the bands from 2,157 k-points that symmetry leaves distinct, and misses further points near the edges by about 1 meV. The crystal's lattice planes lie up to 10.2 Å apart, so each k-point near a band edge was put on a line of 12 across the zone, at right angles to those planes. As a check, the sums were repeated with lines of half as many, and with a Fourier series that is smoother from one line to the next, each time with other random shifts. That changes the given tables of Seebeck coefficients and conductivities by 4% or less, with a coefficient's size taken as at least 86 μV/K and at most 500. Any that it changes by over 5%, or doesn't give, is null, as is an axis's coefficient wherever its conductivity is. So is any mass or power factor that rests on one, or itself changes by over 10%, or whose best doping isn't settled. The values along an axis are null wherever it conducts under 2% as well as the best, since the fit's errors of a few meV can exceed the bands' own dispersion along it.", "The values without an axis are for grains of all orientations side by side. In so low a symmetry the axes are the conductivity's principal ones, which are found anew at each doping and temperature. It can conduct under 5% as well along the second and along the third as it does at best, so the coefficient there is of little use.", "The highest power factor is sought among the dopings of 10¹⁷ to 10²¹ per cm³ that give the coefficient the carriers' own sign, and leave the Fermi level within 0.5 eV of the gap. At 900 K it is still rising at one of those limits.", "The remaining notes are on the crystal's structure and ground state.", "Its volume ends 6% smaller than in the measured structure from which it began. The calculation leaves out thermal and zero-point expansion."]}, "run_times": {"this_property": ["r²SCAN single point, 2 runs (27 atoms): 5 s (48 k-points) and 12 s (180 k-points) on 16 vCPUs (AMD EPYC).", "r²SCAN single point with band energies, 2 runs (27 atoms, 48 k-points): 8 s (bands at 37 k-points) and 14 s (bands at 147 k-points) on 16 vCPUs (AMD EPYC).", "r²SCAN+SOC single point with band energies, 7 runs (27 atoms, 48 k-points): from 16 s (bands at 10 k-points) to 44 s (bands at 132 k-points) on 16 vCPUs (AMD EPYC), summing to 3.8 min.", "Gaussian-process model of a hybrid's correction to the bands, 4 runs: 1 to 6 s each on 4 vCPUs (Intel Xeon), summing to 14 s.", "HSE06+SOC single point with band energies, 3 runs (27 atoms, 18 k-points, light settings): from 9.9 min (bands at 16 k-points) to 19 min (bands at 21 k-points) on 16 vCPUs (AMD EPYC), summing to 39 min.", "r²SCAN+SOC single point with band energies, 11 runs (27 atoms, 48 k-points): from 1.8 min (bands at 141 k-points) to 6.5 min (bands at 140 k-points) on 16 vCPUs (Intel Xeon), summing to 47 min.", "BoltzTraP2, band interpolation and Boltzmann transport, 3 runs (27 atoms, 12 bands): from 38 s to 62 s (both of those: 2,157 irreducible k-points) on 4 vCPUs (AMD EPYC), summing to 2.5 min.", "BoltzTraP2, band interpolation and search for valleys (27 atoms, 12 bands, 620 irreducible k-points): 6 s on 4 vCPUs (AMD EPYC).", "Together these used 24 vCPU-hours."]}}